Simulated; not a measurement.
{"formula": "Pd3P2S8", "space_group": "P-3m1", "property": "refractive index and optical absorption", "method": {"name": "r²SCAN+rVV10 by independent particles, moved to HSE06's gap, without excitons, local fields, phonons or spin–orbit coupling", "program": "dft", "known_error": "In our tests on 54 crystals with direct gaps over 1.2 eV, it missed the refractive index measured below the gap by 3% on average, while Abbe numbers were about a quarter too high, and absorption near the edge was often only half the measured."}, "notes": ["Local fields would lower the index and the absorption most for light polarised perpendicular to its layers. In our tests on four layered semiconductors, that index less the one within the layers was 0.2 to 0.6 too high, so a large birefringence may be half the real one, and a small one many times too small or of the wrong sign.", "The onsets share the error of HSE06's gap. In our tests on nine compounds of Pd, Pt or Ir without moments, none an oxide, fluoride or chloride, HSE06 missed the measured gap by 0.3 eV on average, either way.", "The remaining notes are on the crystal's structure and ground state.", "The gap in r²SCAN+rVV10 is typically 20 to 30% too narrow, by our tests."], "values": {"refractive_index_at_long_wavelengths": 2.54, "electronic_permittivity": 6.46, "refractive_index_at_589_nm": 2.77, "refractive_index_at_589_nm_by_polarisation": {"across c": 2.69, "along c": 2.91}, "birefringence_at_long_wavelengths": 0.196, "birefringence_at_589_nm": 0.22, "abbe_number": 7.3, "onset_of_direct_absorption_at_1_per_μm_eV": 2.8, "onset_above_band_gap_eV": 0.2, "onset_of_direct_absorption_at_10_per_μm_eV": 3.11, "direct_absorption_at_589_nm_per_μm": 0, "efficiency_of_an_ideal_solar_cell_0.5_μm_thick_by_direct_absorption_percent": 6.4}, "structure": {"cell": {"a": 6.882, "c": 7.242}, "sites": [["Pd", "3e", 0.5, 0, 0], ["P", "2d", "1/3", "2/3", 0.3333], ["S", "2d", "1/3", "2/3", 0.5972], ["S", "6i", 0.1794, 0.8206, 0.1872]], "relaxed_in": "r²SCAN+rVV10", "starting_structure": "a measured one from the Crystallography Open Database"}, "measured": ["The measured optical gap is about 2 eV, at 300 K, from a Tauc plot of transmittance, on an exfoliated single crystal, taken here to be of the form with space group P-3m1 (Park et al., Scientific Reports, 2020).", "A measured optical gap includes the effect of vibrations, which usually narrow it, by as much as 1 eV in the widest gaps. The exciton's binding lowers it too, and only some calculations include that. It can lie above a calculated one where the gap is indirect or forbidden, or where it is read from a Tauc plot, which depends on the kind of transition that is assumed."], "ground_state": {"method": "r²SCAN+rVV10", "program": "dft", "energy_above_hull_meV_per_atom": 0, "magnetic_order": "none"}, "notes_on_the_results": {"notes": ["Every transition is moved up by 0.97 eV, which makes the least direct gap 2.79 eV, as in HSE06. The band gap in HSE06 is 2.60 eV, and without phonons nothing is absorbed between the two.", "The transition across r²SCAN+rVV10's least direct gap, at K, is weak: its Kane energy 2|p|²/m is 0.59 eV, as a mean over polarisations (0.00 across c and 1.8 along c). The first transition at that point whose mean Kane energy is 1 eV or more lies 1.03 eV higher.", "Some polarisation reaches 1 per μm at 2.79 eV, and at 2.99 eV all of them do, a spread of 0.19 eV. By axis, it is first reached at 2.99 eV across c and 2.79 eV along c.", "Up to 10 eV, the mean ε₂, smoothed, has peaks of 9.6 at 3.6 eV, 6.8 at 6.0 eV and 6.0 at 8.9 eV.", "Sunlight (AM1.5G) offers 5.1 mA/cm² above the band gap of 2.60 eV, of which a film 500 nm thick on a mirror, with no reflection at its front, absorbs 3.0. With only the radiative loss of a perfect absorber with that gap, a film's efficiency would be 6.4%.", "Spin–orbit coupling, which is left out, narrows the band gap by 0.08 eV, and may move the onsets by as much. The Abbe number would be lower, with the edge so near to blue light."]}, "run_times": {"this_property": ["HSE06 single point with band energies (13 atoms, 48 k-points, bands at 1 k-point): 47 s on 16 vCPUs (AMD EPYC).", "r²SCAN+rVV10 single point with independent-particle optics, 2 runs (13 atoms, 4×4×4 k-mesh): 15 s (1 k-point for the optics, 38 empty bands) and 4.4 min (71 empty bands) on 4 vCPUs (AMD EPYC).", "Together these used 31 vCPU-minutes."]}}